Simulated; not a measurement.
{"formula": "GaSb", "space_group": "F-43m", "property": "the optical frequencies, with the atoms that move in each", "method": {"name": "lattice dynamics at Γ, starting from the crystal as relaxed in revPBE", "program": "our DFT code", "run_in": "revPBE", "as_run": ["Our DFT code calculated the vibrations at Γ by perturbation theory in revPBE, for the relaxed crystal."], "in_general": "The harmonic frequencies at the zone centre of the primitive cell are calculated in the ground state's own method and magnetic order, for a metal or an insulator. They leave out the longitudinal shift, anharmonicity and the rest of the zone, so they can't show that a crystal is stable. Against 15 or more crystals' measurements, r²SCAN's and HSE06's highest frequency was typically 2 or 3% off, more if soft. Our DFT code gives the force constants, or VASP the forces on displaced atoms, from which our own scripts take them. The scripts impose the crystal's symmetry and the acoustic sum rule, and find the modes."}, "notes": ["Our DFT code calculated the vibrations at Γ by perturbation theory in revPBE, for the relaxed crystal."], "structure": {"cell": {"a": 6.264}, "sites": [["Ga", "4a", 0, 0, 0], ["Sb", "4c", 0.25, 0.25, 0.25]], "relaxed_in": "revPBE", "starting_structure": "a calculated one from the Materials Project"}, "values": {"lowest_optical_vibration_at_Γ_in_cm⁻¹": 205, "highest_vibration_at_Γ_without_the_longitudinal_shift_in_cm⁻¹": 205}, "notes_on_the_results": {"notes": ["Optical vibrations at Γ in cm⁻¹: 205 (×3). Its kinetic energy is 64% Ga and 36% Sb.", "Each element's frequency in cm⁻¹, if one of its atoms moved in every primitive cell, all in step, with the other atoms held, as a root mean square over sites and directions: Ga 164 and Sb 124. The root mean square of all the frequencies at Γ, with the three acoustic ones as zero, is 145 cm⁻¹."]}, "run_times": {"this_calculation": ["Our DFT code, revPBE DFPT Γ-point phonons with their ground state (2 atoms, 15×15×15 k-mesh): 68 s on 4 vCPUs (Intel Xeon)."]}}